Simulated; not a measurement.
{"formula": "C5H11NO2S", "space_group": "C2/c", "property": "relaxed structure and formation energy", "method": {"name": "r²SCAN+rVV10", "program": "dft", "known_error": "On molecular and organic crystals with hydrogen in our tests, none with a Hubbard U, it put 14 formation energies 0.1 eV per atom below their measured enthalpies, and made volumes 5% too small, on average. Its competing phases and elements may have used any of our builds. Put on one zero, their energies agreed within 0.13 meV per atom in nine of ten, but about one magnetic run in fifty ended in another state."}, "notes": ["The hull is built from a list of measured and predicted phases of these elements, in the same method. Most of those were relaxed by a learned potential and then loosely by DFT, which in a few left the potential's cell as it was.", "The formation energy leaves out zero-point energy, which matters with so much hydrogen, and in our tests those of compounds rich in N–H bonds lay 0.06 to 0.19 eV per atom below their measured enthalpies.", "The cohesive energy is relative to free atoms, and not to free molecules.", "An organic compound can lie far above the hull and still keep, since its bonds change only over high barriers.", "The groups are judged by their atoms' distances, and leave out bonds to metals.", "A label such as C1 counts that element's sites, in the structure's order.", "The formation energy is relative to graphite, H₂ molecules, O₂ molecules, N₂ molecules and orthorhombic S₈.", "Our list of phases has no other structure of this formula, so none was compared.", "In a crystal of molecules, the gap in r²SCAN+rVV10 was typically 35 to 45% narrower than by G₀W₀ in our tests."], "structure": {"cell": {"a": 30.525, "b": 4.664, "c": 9.729, "beta": 92.97}, "sites": [["C", "8f", 0.0422, 0.1584, 0.1075], ["C", "8f", 0.1087, 0.1829, 0.928], ["C", "8f", 0.1292, 0.3201, 0.8047], ["C", "8f", 0.1738, 0.1928, 0.7739], ["C", "8f", 0.1943, 0.374, 0.6632], ["H", "8f", 0.0092, 0.2249, 0.1313], ["H", "8f", 0.0423, 0.073, 0.591], ["H", "8f", 0.0649, 0.2156, 0.1935], ["H", "8f", 0.1044, 0.0486, 0.4146], ["H", "8f", 0.1075, 0.2969, 0.7122], ["H", "8f", 0.1294, 0.2176, 0.0219], ["H", "8f", 0.1335, 0.4503, 0.3246], ["H", "8f", 0.171, 0.0291, 0.2394], ["H", "8f", 0.1962, 0.0316, 0.965], ["H", "8f", 0.2017, 0.3942, 0.9485], ["H", "8f", 0.236, 0.164, 0.8693], ["O", "8f", 0.1866, 0.3017, 0.5394], ["O", "8f", 0.2157, 0.4102, 0.2036], ["N", "8f", 0.2039, 0.1965, 0.8987], ["S", "8f", 0.0557, 0.3439, 0.9526]], "relaxed_in": "r²SCAN+rVV10", "before_relaxation": {"source": "a measured one from the Crystallography Open Database", "space_group": "C2/c", "cell": {"a": 31.31, "b": 4.692, "c": 9.877, "beta": 91.38}, "sites": [["C", "8f", 0.0417, 0.1675, 0.1076], ["C", "8f", 0.1086, 0.1786, 0.9282], ["C", "8f", 0.1302, 0.317, 0.8066], ["C", "8f", 0.1741, 0.1914, 0.7738], ["C", "8f", 0.1944, 0.3698, 0.6615], ["H", "8f", 0.0142, 0.2361, 0.1338], ["H", "8f", 0.0403, 0.0345, 0.5927], ["H", "8f", 0.0624, 0.2076, 0.1782], ["H", "8f", 0.1049, 0.0239, 0.4119], ["H", "8f", 0.1115, 0.2969, 0.7276], ["H", "8f", 0.1265, 0.202, 0.0088], ["H", "8f", 0.1335, 0.4808, 0.3244], ["H", "8f", 0.1707, 0.0061, 0.2432], ["H", "8f", 0.1912, 0.0982, 0.9616], ["H", "8f", 0.2059, 0.3797, 0.9228], ["H", "8f", 0.228, 0.127, 0.8758], ["O", "8f", 0.186, 0.2975, 0.5408], ["O", "8f", 0.2159, 0.419, 0.1975], ["N", "8f", 0.2027, 0.1999, 0.8957], ["S", "8f", 0.0571, 0.3432, 0.9536]]}}, "values": {"formation_energy_eV_per_atom": -0.378, "energy_above_hull_meV_per_atom": 96, "cohesive_energy_eV_per_atom": 4.27, "band_gap_eV": 4.02, "gap_is_direct": false, "least_direct_gap_eV": 4.34, "density_g_per_cm3": 1.43, "volume_Å3_per_atom": 8.64, "magnetic_order": "none", "covalent_groups_of_non_metals_per_formula_unit": {"C5H11NO2S": 1}, "dimensions_of_bonding": 0, "is_polar": false, "nearest_neighbours_Å": {"H–N": 1.04, "C–H": 1.09, "C–O": 1.25, "C–S": 1.8}, "neighbours": {"C1": "3 H at 1.09 Å and 1 S at 1.80 Å", "C2": "2 H at 1.09 Å (108° apart), 1 C at 1.52 Å and 1 S at 1.81 Å (C–C–S 110°)", "C3": "2 H at 1.09 Å (108° apart) and 2 C at 1.52 and 1.53 Å (C–C–C 113°)", "C4": "1 H at 1.09 Å, 1 N at 1.48 Å and 2 C at 1.53 Å", "C5": "2 O at 1.25 and 1.26 Å (126° apart) and 1 C at 1.53 Å", "H1, H2, H3, H4, H5, H6, H7 and H8": "1 C at 1.09 Å", "H9, H10 and H11": "1 N at 1.04 to 1.05 Å, facing 1 O at 1.70 to 1.75 Å (N–H···O 165 to 170°)", "O1 and O2": "1 C at 1.25 to 1.26 Å", "N": "3 H (2 at 1.04 and 1 at 1.05 Å) and 1 C at 1.48 Å", "S": "2 C at 1.80 and 1.81 Å (99° apart)"}, "lowest_mixture_of_other_formulas": [{"formula": "H2O", "space_group": "R-3", "share_of_atoms": 0.3, "formation_energy_eV_per_atom": -1.067, "structure_is_from": "the Materials Project"}, {"formula": "C", "share_of_atoms": 0.212}, {"formula": "(NH4)2S", "space_group": "Fm-3m", "share_of_atoms": 0.206, "formation_energy_eV_per_atom": -0.377, "structure_is_from": "OQMD"}, {"formula": "CH4", "space_group": "I-43m", "share_of_atoms": 0.188, "formation_energy_eV_per_atom": -0.258, "structure_is_from": "the Materials Project"}, {"formula": "(NH4)2S5", "space_group": "P2_1/c", "share_of_atoms": 0.094, "formation_energy_eV_per_atom": -0.3, "structure_is_from": "the Materials Project"}], "energy_above_that_mixture_meV_per_atom": 96}, "measured": ["Measured at 105 K: a = 31.310 Å, b = 4.692 Å, c = 9.877 Å and β = 91.38° (Acta Crystallographica E, 2005; COD 2205625). The relaxed volume is 4.6% smaller. In the measured cell, the relaxed fractional coordinates put every atom but H within 0.08 Å of its measured place, and every H within 0.36 Å. A measured place of H is often rough, above all where it was found with X-rays, which hardly see H and put it too near the atom that it is bonded to.", "Measured: volume 9.06 Å³/atom (105 K, diffraction)."], "notes_on_the_results": {"notes": ["DFT reaches this structure both by itself and after a learned potential has taken the relaxation's first steps. No distortion of lower symmetry was looked for, except any that an order of spins or orbitals brings, so the crystal may be unstable against one.", "The strongest bonds, judged by their lengths, form separate C₅H₁₁O₂NS groups, and the shortest contact between those is H–O at 1.70 Å. Between atoms other than H it is O–N at 2.74 Å.", "No moments survive from a start with parallel spins.", "The band gap is indirect, from the zone-boundary point k = (0.5, 0.5, 0) to the zone-boundary point k = (1, 0, 0). The least direct gap lies at the zone-boundary point k = (1, 0, 0). Here k is in the reciprocal axes of the conventional cell."]}, "run_times": {"relaxation_and_ground_state": ["The learned potential PET-MAD, first guess at the structure, which DFT may not use (80 atoms): 65 s on 4 vCPUs (AMD EPYC).", "r²SCAN+rVV10 single point, 2 runs (80 atoms, 15 k-points, spin-polarised): 8 to 18 s each on 16 vCPUs.", "r²SCAN+rVV10 relaxation, 4 runs (80 atoms): from 21 s (60 k-points, 2 steps) to 41 s (15 k-points, 11 steps) on 16 vCPUs (Intel Xeon), summing to 1.8 min.", "r²SCAN+rVV10 single point with band energies, 2 runs (80 atoms, 25 k-points): 11 s (bands at 28 k-points) and 44 s (bands at 40 k-points) on 16 vCPUs.", "Together these used 54 vCPU-minutes."]}}